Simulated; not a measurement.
{"formula": "Ni2Pd3Au", "space_group": "P4/mmm", "property": "magnetocrystalline anisotropy and orbital moments", "method": {"name": "r²SCAN with spin–orbit coupling, in the projected form, by second variation, summed by tetrahedra", "program": "dft", "known_error": "On 20 ferromagnetic metals in our tests, given their measured structures and orders, it had the measured easy direction for 16 and the anisotropy constant within a factor of two for 10, but another order can reverse its sign. r²SCAN has no unique form for spins that can tilt. On 60 random magnets with small cells, in the DFT code but with smearing, older PAW data and coarser k-meshes, the spin–orbit part in its multicollinear form, which we trust less, differed from the projected form's by a median of 21%, and had the other sign for 6. In the projected form, second variation came within 10% of self-consistent runs for 56 of the 58 of those that had both."}, "notes": ["These values belong to the calculated collinear order, which may well not be the real one, and another order would have others.", "The anisotropy is for 0 K, and includes the dipolar energy. We haven't tested the orbital moments against measurements.", "An element's sites are numbered as they come in the structure.", "The remaining notes are on the crystal's structure and ground state.", "r²SCAN can give a metal moments that are too large, or that the real one lacks, and can choose the wrong order."], "caution": "Some of these results are doubtful; see the notes after them.", "values": {"anisotropy_constant_MJ_per_m3": -0.32, "anisotropy_energy_meV_per_magnetic_atom": -0.085, "easy_plane_at_right_angles_to": "c", "direction_is_clear_of_the_k_point_error": true, "field_that_turns_it_out_of_the_plane_T": 2.2, "spin_magnetisation_T": 0.37, "orbital_moments_μB": {"spins along c": {"Ni": 0.087, "Pd1": 0.03, "Pd2": 0.022}, "spins along a": {"Ni": 0.092, "Pd1": 0.03, "Pd2": 0.025}}}, "structure": {"cell": {"a": 2.773, "c": 10.941}, "sites": [["Ni", "2g", 0, 0, 0.1562], ["Pd", "1c", 0.5, 0.5, 0], ["Pd", "2h", 0.5, 0.5, 0.3079], ["Au", "1b", 0, 0, 0.5]], "relaxed_in": "r²SCAN", "starting_structure": "a calculated one from the Alexandria database"}, "ground_state": {"method": "r²SCAN", "program": "dft", "energy_above_hull_meV_per_atom": 39, "magnetic_order": "ferromagnetic", "kind_of_order_is_decided_in_this_method": false}, "notes_on_the_results": {"notes": ["Spin–orbit coupling is added to the collinear state by second variation. In r²SCAN the spin moments within atomic spheres are Ni 1.02, Pd1 0.33, Pd2 0.24 μB. The magnetic atoms are taken to be those of Ni.", "The spins lie in the plane at right angles to c. Along c they cost 0.085 meV per magnetic atom more, so K = −0.322 MJ/m³, to within about 0.061 from the k-points and how they are summed.", "In meV per magnetic atom, the energy along a less that along c is made of −0.102 from spin–orbit coupling in second variation with smearing, +0.024 from removing the smearing and −0.007 from the dipolar fields between the atoms (without a sample's shape). Half the change in each element's spin–orbit energy is Ni +0.133, Pd −0.326, Au +0.059. That splits what two elements cause together equally between them, and would add up to the first part if second order were exact.", "Orbital moments are means over a site's atoms, projected on orthogonalised (Löwdin) atomic orbitals, in second variation, and positive where parallel to the atom's spin.", "As a magnet it has no easy axis, and so no magnetic hardness.", "The elements' parts nearly cancel, so second variation may be far off a self-consistent result.", "The dipolar part is summed over the spin density of the run without spin–orbit coupling. It leaves out each atom's field on itself, taking an atom to be all the points that lie nearest to it.", "In its projected form, r²SCAN sees the spin density only along the direction that is being tested, so a tilt of the spins away from that direction has no exchange field.", "By the DFT code's own check, the state without spin–orbit coupling may be unstable. No lower one was sought, and it could have another anisotropy.", "The finest k-mesh has 18,252 points. The directions' energies are summed on it by tetrahedra, which have no smearing but converge more slowly with the k-mesh. The density, the spin and orbital moments and the elements' shares have a Gaussian smearing of 0.1 eV. The PAW data and the cutoff, of 528 eV, are the defaults of the DFT code.", "The remaining notes are on the crystal's structure and ground state.", "The magnetic order is undecided, since the lowest states are too close to rank with confidence."]}, "run_times": {"this_property": ["r²SCAN single point (6 atoms, 676 k-points, spin-polarised): 21 s on 4 vCPUs (Intel Xeon).", "NumPy and SciPy, dipolar sum over the spin density: 3 s on 4 vCPUs (Intel Xeon).", "r²SCAN single point with force-theorem magnetic anisotropy, continued from the converged state, 2 runs (6 atoms, 676 k-points, spin-polarised): 2.5 min (5,408-point k-mesh for the non-self-consistent bands) and 5.4 min (18,252-point k-mesh for the non-self-consistent bands) on 4 vCPUs (Intel Xeon).", "Together these used 33 vCPU-minutes."]}}